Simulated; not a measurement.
{"formula": "CaSe", "space_group": "Fm-3m", "property": "the thermal expansion, the Grüneisen parameter, and the volume and bulk modulus when warm", "method": {"name": "quasi-harmonic phonons, starting from the crystal as relaxed in r²SCAN+rVV10", "program": "The DFT code; the learned potential PET-OMAD; the learned potential PET-MAD; the learned potential PET-OMat", "settings": {"functional": "PBEsol", "axes": false}, "run_in": "PBEsol", "by_quantity": ["bulk modulus: PBEsol, Reuss's bound at 300 K, on the crystal relaxed again in that", "Grüneisen parameter, linear thermal expansion: PBEsol, quasi-harmonic to first order, at 300 K, on the crystal relaxed again in that", "heat capacity: PBEsol, quasi-harmonic to first order, at constant pressure, with the electrons' part, if any, at 300 K, on the crystal relaxed again in that", "mean linear thermal expansion: PBEsol, quasi-harmonic to first order, on the crystal relaxed again in that"], "in_general": "Phonons at a few wavevectors are calculated with the crystal pulled and pushed, after relaxing it in the chosen functional. Grüneisen's relation gives the expansion, at the volume of 0 K. Further anharmonicity and magnetic disorder are left out. For 50 simple crystals at 300 K, PBEsol and r²SCAN were typically 5–10% off measurement, and one time in ten a quarter off (Adachi, 2009; Corruccini and Gniewek, 1961; others). The DFT code gives the forces and stresses. Our own scripts take the compliance and the phonons by finite differences, and sum over the modes. Learned potentials, on structures that they relaxed, usually guide the choice of wavevectors and swelling.", "caveats": ["Learned potentials only chose its wavevectors and screened its stability.", "Here the full approximation takes each frequency as a straight line in the strain. In our test on seven cubic crystals, a fifth to a third of its rise over the first-order value came from that simplification.", "This first-order formula was chosen here over the full quasi-harmonic one because it matched measured expansions better, and this crystal may have been among those compared."]}, "caution": "Some of these results are doubtful; see the notes after them.", "values": {"mean_linear_thermal_expansion_at_300_K_by_PBEsol_in_10⁻⁶/K": 14.7, "mean_linear_thermal_expansion_from_300_to_1000_K_by_PBEsol_in_10⁻⁶/K": 15.3, "mean_Grüneisen_parameter_at_300_K_by_PBEsol": 1.45, "thermal_pressure_coefficient_at_300_K_by_PBEsol_in_MPa/K": 2.26, "Reuss_bulk_modulus_at_300_K_by_PBEsol_in_GPa": "49.5 (and 52.1 at 0 K without vibrations)", "heat_capacity_at_constant_pressure_at_300_K_by_PBEsol_in_J/(K·mol_of_atoms)": 24.3, "volume_at_300_K_with_vibrations_by_PBEsol_in_Å³_per_atom": "25.65 (and 25.27 without them)", "mean_linear_thermal_expansion_at_300_K_in_the_full_quasi-harmonic_approximation_by_PBEsol_in_10⁻⁶/K": 15.9, "share_of_the_positive_part_of_the_expansion_at_300_K_that_modes_with_a_negative_Grüneisen_parameter_cancel_by_PBEsol_in_%": 0}, "structure": {"cell": {"a": 5.909}, "sites": [["Ca", "4a", 0, 0, 0], ["Se", "4b", 0.5, 0.5, 0.5]], "relaxed_in": "r²SCAN+rVV10", "starting_structure": "a measured one from the Crystallography Open Database"}, "notes_on_the_results": {"notes": ["Thermal expansion, quasi-harmonic to first order, in the DFT code with PBEsol, after relaxing the crystal again in that method, to 25.27 Å³ per atom. The phonons are frozen waves at 5 special wavevectors, in supercells of up to 8 atoms, with the crystal pulled and pushed by up to 0.8%. The wavevectors were chosen by the learned potentials PET-OMAD and PET-MAD, which give 15.6 and 11.7 × 10⁻⁶/K for the mean coefficient, on structures that the potentials relaxed and DFT didn't. In our tests such a set typically missed a denser one's mean coefficient by 1%, and one time in ten by 4%.", "At 300 K the mean linear coefficient is 14.7 × 10⁻⁶/K. The mean coefficient is 10.0 at 100 K, 13.8 at 200 K, 15.1 at 400 K, 15.3 at 500 K, 15.4 at 700 K and 15.5 at 1000 K, and averages 15.3 from 300 to 1000 K. By 1300 K its mean length has changed by over 1.7%, beyond which this first-order theory isn't trusted. At face value, and if the crystal stays solid, it gives 15.5 at 1300 K. The modes and the stiffness are kept as at 0 K, so a real crystal's coefficient usually rises further when hot.", "At 300 K the coefficient is the mean Grüneisen parameter, 1.45, times the heat capacity, 1.56 J/(K cm³), over three times the bulk modulus, 51.1 GPa by Reuss's bound, all at the volume that zero-point motion gives at 0 K. The first two multiply to the thermal pressure coefficient, by which the pressure rises at fixed volume: 2.26 MPa/K. The full quasi-harmonic approximation, which lets the crystal soften as it swells, gives 15.9 × 10⁻⁶/K, and in insulators tends to overshoot. Here the full approximation takes each frequency as a straight line in the strain. In our test on seven cubic crystals, a fifth to a third of its rise over the first-order value came from that simplification.", "The lowest third of the modes, at 97 cm⁻¹ on average and with 76% of their kinetic energy on Se, have a Grüneisen parameter of 0.79, and add 2.8 × 10⁻⁶/K to the mean coefficient. For the middle third (151 cm⁻¹, 55% on Se) those are 1.76 and 6.0, and for the highest (202 cm⁻¹, 81% on Ca) 1.84 and 6.0. In our test, a finer set of wavevectors typically moved such a parameter by under 0.1, but by up to 0.4, and a frequency by up to 6%. Modes with a negative Grüneisen parameter cancel under 1% of what the rest adds.", "Zero-point motion changes the static crystal's volume by +0.54%, and warming to 300 K by a further +0.93%, which makes 25.65 Å³ per atom. That takes the bulk modulus from the static crystal's 52.1 GPa to 49.5. The heat capacity at 300 K is 23.8 J/(K·mol of atoms) at constant volume, and 24.3 at constant pressure.", "The calculated modes' frequencies follow, in cm⁻¹ at the volume of 0 K, with each one's Grüneisen parameter under an even pressure in brackets. At q = (1/4, 1/4, 1/4), which stands for 12.5% of the zone: 2 × 75 (1.85), 107 (1.13), 2 × 172 (2.12), 257 (1.08). At q = (1/2, 0, 0), which stands for 12.5% of the zone: 2 × 62 (−0.04), 132 (2.01), 2 × 184 (2.24), 211 (1.14). At q = (3/4, 1/4, 1/4), which stands for 37.5% of the zone: 98 (1.02), 118 (0.96), 129 (0.80), 173 (2.28), 181 (2.25), 215 (1.58). At q = (1/2, 1/2, 0), which stands for 25.0% of the zone: 91 (−0.02), 119 (2.00), 145 (1.43), 154 (2.06), 189 (2.29), 224 (1.19). At W, which stands for 12.5% of the zone: 2 × 107 (0.01), 134 (1.51), 182 (1.71), 2 × 192 (2.35). Here q is in the reciprocal axes of the conventional cell.", "In DFT the crystal is stable at the wavevectors that were calculated, near the volume that zero-point motion gives it, and hasn't been tested elsewhere. It is stable throughout the zone in the learned potentials PET-OMAD, PET-MAD and PET-OMat, on structures that the potentials relaxed and DFT didn't. Left out are defects, melting and other changes of phase, and any anharmonicity beyond the modes' shift with strain."], "on_the_method": {"caveats": ["The wavevectors were chosen by the learned potentials PET-OMAD and PET-MAD, which give 15.6 and 11.7 × 10⁻⁶/K for the mean coefficient, on structures that the potentials relaxed and DFT didn't. In our tests such a set typically missed a denser one's mean coefficient by 1%, and one time in ten by 4%.", "For the middle third (151 cm⁻¹, 55% on Se) those are 1.76 and 6.0, and for the highest (202 cm⁻¹, 81% on Ca) 1.84 and 6.0. In our test, a finer set of wavevectors typically moved such a parameter by under 0.1, but by up to 0.4, and a frequency by up to 6%."]}}, "run_times": {"this_calculation": ["PBEsol single point, 20 runs: from 1 s (2 atoms, 6×6×6 k-mesh) to 26 s (8 atoms, 150 k-points) on 4 vCPUs (Intel Xeon), summing to 4.0 min.", "PBEsol relaxation (2 atoms, 6×6×6 k-mesh, 4 steps): 2 s on 4 vCPUs (Intel Xeon).", "The learned potential PET-OMAD, relaxation, and quasi-harmonic phonons in supercells (2-atom unit cell): 25 s on 4 vCPUs (AMD EPYC).", "The learned potential PET-MAD, relaxation, and quasi-harmonic phonons in supercells (2-atom unit cell): 29 s on 4 vCPUs (AMD EPYC).", "The learned potential PET-OMat, relaxation, and quasi-harmonic phonons in supercells (2-atom unit cell): 25 s on 4 vCPUs (AMD EPYC).", "Together these used 21 vCPU-minutes."]}}